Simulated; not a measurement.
{"formula": "HgWO4", "space_group": "C2/c", "property": "elastic stiffness", "method": {"name": "r²SCAN, from the stresses under strains of about 1% with the atoms relaxed, at 0 K", "program": "dft", "known_error": "In our tests of r²SCAN on semiconductors and insulators without moments, the bulk modulus was typically 6% from the measured one (167 crystals), and the shear modulus 4%, mostly too high (57)."}, "notes": ["The constants are the independent ones, in Voigt's notation, with x along a and y in the plane of a and b.", "The first three moduli are a polycrystal's, as Hill's means of Reuss's and Voigt's bounds, and they give the sound speeds and the Debye temperature. The hydrostatic bulk modulus is a single crystal's, in the limit of zero pressure. The minimum conductivity is Cahill's estimate of what vibrations alone would carry in the same solid fully disordered, at high temperature, and isn't the crystal's.", "An elastically stable crystal can still have unstable vibrations.", "The values leave out spin–orbit coupling.", "The remaining notes are on the crystal's structure and ground state.", "The gap in r²SCAN is typically 20 to 30% too narrow, by our tests."], "caution": "Some of these results are doubtful; see the notes after them.", "values": {"bulk_modulus_GPa": 80.0, "shear_modulus_GPa": 35.8, "young_modulus_GPa": 93.5, "poisson_ratio": 0.31, "elastically_stable": true, "elastic_constants_GPa": {"C11": 262, "C12": 89.6, "C13": 76.4, "C22": 86.2, "C23": 33.4, "C33": 126, "C44": 29.1, "C55": 34.0, "C66": 40.6, "C15": -13.4, "C25": -7.8, "C35": -10.9, "C46": -10.0}, "density_g_per_cm3": 9.07, "hydrostatic_bulk_modulus_GPa": 63.0, "bulk_modulus_bounds_GPa": [63.0, 97.1], "shear_modulus_bounds_GPa": [32.6, 39.1], "universal_anisotropy_index": 1.5, "bulk_over_shear_modulus": 2.23, "young_moduli_along_x_y_z_GPa": [154, 54.9, 102], "linear_compressibilities_along_x_y_z_per_TPa": [-1.66, 11.2, 6.29], "longitudinal_sound_speed_km_per_s": 3.75, "transverse_sound_speed_km_per_s": 1.99, "mean_sound_speed_km_per_s": 2.22, "debye_temperature_K": 276, "minimum_lattice_thermal_conductivity_W_per_m_K": 0.75}, "measured": ["Measured: bulk modulus 72.7 GPa (powder, high-pressure X-ray diffraction to 16 GPa).", "Measured: density 9.212 g/cm³ (monoclinic)."], "structure": {"cell": {"a": 11.376, "b": 6.074, "c": 5.146, "beta": 112.59}, "sites": [["Hg", "4c", 0.25, 0.25, 0], ["W", "4e", 0, 0.1879, 0.25], ["O", "8f", 0.0962, 0.0918, 0.0301], ["O", "8f", 0.1152, 0.3649, 0.4734]], "relaxed_in": "r²SCAN", "starting_structure": "a measured one from the Crystallography Open Database"}, "ground_state": {"method": "r²SCAN", "program": "dft", "energy_above_hull_meV_per_atom": 0, "magnetic_order": "none"}, "notes_on_the_results": {"notes": ["The crystal is so anisotropic that its polycrystal's bulk modulus, and what follows from that, is only a rough guide."]}, "run_times": {"this_property": ["r²SCAN relaxation in a fixed cell for the elastic constants, 9 runs (12 atoms, 135 k-points): from 7 s (3 steps) to 20 s (6 steps) on 16 vCPUs (AMD EPYC), summing to 2.2 min."]}}